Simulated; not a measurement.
{"formula": "RbK2Pb2F7", "space_group": "C2/m", "property": "orbital make-up of the electronic states", "method": {"name": "r²SCAN, with Löwdin's projections of the states", "program": "our DFT code", "known_error": "In our tests on 61 crystals, our DFT code and VASP agreed within 0.05 eV on a centre and 1 point on a share nine times in ten, but another choice of orbitals often changes a share by 10 to 60% of itself, and typically moves a centre by 0.1 eV, or by 0.3 for an early metal's d and 0.7 for a metal's p."}, "notes": ["Our DFT code projects the states on free atoms' orbitals, made orthogonal by Löwdin's method, and our own script averages over energy, so counts and shares are approximate.", "A shell's centre is the mean energy of the middle 80% of its filled states, over all its element's atoms, and its marks are the means around their 10% and 90% points. Its count includes its share of the bonds, so a formally empty shell has one too.", "What a shell has below the lowest energy that is counted, as in the 2s bands of N, O and F, is left out, so its count can be short.", "Energies are from the valence-band top, and states are counted down to −12 eV, or −17 for Rb 4p, K 3p and Pb 6s. A shell may have gaps between its marks, so its centre is a mean and needn't be a level. Weight in a distant band can pull a mark far out, and the centre too.", "The shares of the highest filled and the lowest empty state are means over any states that are degenerate with them. Those within 0.3 eV can differ, since a flatter band nearby can outweigh that state.", "These states are calculated without spin–orbit coupling, which would split Pb 6p and Rb 4p.", "The remaining notes are on the crystal's structure and ground state.", "Without spin–orbit coupling, the gap in r²SCAN of a halide of Tl or Pb is typically about 10% too narrow.", "With spin–orbit coupling a gap in r²SCAN is usually too narrow, so it needn't be nearer the real one than the gap without."], "caution": "Some of these results are doubtful; see the notes after them.", "values": {"filled_shells": {"Rb 4p": {"electrons_per_atom": 6.0, "centre_eV": -9.58, "lower_mark_eV": -9.7, "upper_mark_eV": -9.5}, "K 3p": {"electrons_per_atom": 6.0, "centre_eV": -12.23, "lower_mark_eV": -12.3, "upper_mark_eV": -12.1}, "Pb 6s": {"electrons_per_atom": 1.8, "centre_eV": -4.97, "lower_mark_eV": -7.4, "upper_mark_eV": -0.5}, "Pb 6p": {"electrons_per_atom": 0.8, "centre_eV": -3.54, "lower_mark_eV": -4.5, "upper_mark_eV": -1.4}, "F 2p": {"electrons_per_atom": 5.7, "centre_eV": -2.9, "lower_mark_eV": -4.2, "upper_mark_eV": -2.1}}, "shares_within_0.3_eV_of_the_valence_band_top_percent": {"F 2p": 57, "Pb 6s": 34, "Pb 6p": 7, "the rest": 2}, "shares_within_0.3_eV_of_the_conduction_band_bottom_percent": {"Pb 6p": 32, "F 2p": 8, "Pb 6s": 2, "the rest": 59}, "shares_of_the_highest_filled_state_percent": {"F 2p": 53, "Pb 6s": 36, "Pb 6p": 10, "the rest": 2}, "shares_of_the_lowest_empty_state_percent": {"Pb 6p": 28, "F 2p": 8, "Pb 6s": 1, "the rest": 63}}, "structure": {"cell": {"a": 5.799, "b": 7.34, "c": 12.19, "beta": 103.31}, "sites": [["Rb", "2a", 0, 0, 0], ["K", "4i", 0.1766, 0, 0.3805], ["Pb", "4i", 0.4101, 0, 0.7932], ["F", "2b", 0, 0.5, 0], ["F", "4i", 0.2793, 0, 0.5943], ["F", "8j", 0.0911, 0.1843, 0.7947]], "relaxed_in": "r²SCAN", "starting_structure": "a calculated one from the Alexandria database"}, "ground_state": {"method": "r²SCAN", "program": "our DFT code", "energy_above_hull_meV_per_atom": 67, "magnetic_order": "none"}, "notes_on_the_results": {"notes": ["The highest energy at which Rb 4p holds most of the states is −9.41 eV, and the next band begins 1.65 eV above that. The highest energy at which K 3p holds most of the states is −12.06 eV, and the next band begins 2.30 eV above that.", "The rest of the states lies in shells that aren't named, such as most elements' outer s, or in no orbital, as between the atoms. At the conduction-band bottom it is so large that the named shells are a poor description. Most metals' empty p shells aren't projected on, so their neighbours' counts and shares take in part of that weight."]}, "run_times": {"this_property": ["Our DFT code, r²SCAN single point with density of states (12 atoms, 108 k-points, 845-point k-mesh for the density of states): 49 s on 16 vCPUs (Intel Xeon)."]}}